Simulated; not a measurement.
{"formula": "CaHgSiO4·H2O", "space_group": "Cc", "property": "band gap", "method": {"name": "HSE06, without phonons or spin–orbit coupling, but for the values that name the coupling", "program": "dft", "known_error": "In our tests on 150 semiconductors to which it gave 1 to 4 eV, HSE06 missed the measured gap by 0.3 eV on average, and was up to about 1 eV too narrow in ionic ones."}, "notes": ["HSE06's band edges were sought on its k-mesh, at points where the ground state's bands lie at or near their edges, and where its own levels pointed to a narrower gap. So a place that symmetry doesn't fix is usually taken from those bands, and is only rough.", "The change that spin–orbit coupling makes to the gap is from HSE06 made self-consistent with it.", "Coordinates of k are in the reciprocal axes of the conventional cell."], "structure": {"cell": {"a": 5.125, "b": 17.133, "c": 5.552, "beta": 104.41}, "sites": [["Ca", "4a", 0, 0.0683, 0], ["Hg", "4a", 0.0797, 0.2596, 0.233], ["H", "4a", 0.2882, 0.0787, 0.5715], ["H", "4a", 0.4652, 0.0156, 0.748], ["Si", "4a", 0.161, 0.377, 0.8593], ["O", "4a", 0.2564, 0.4631, 0.8006], ["O", "4a", 0.2656, 0.3184, 0.6645], ["O", "4a", 0.2863, 0.0422, 0.7098], ["O", "4a", 0.3066, 0.3512, 0.1503], ["O", "4a", 0.3368, 0.1307, 0.3098]], "relaxed_in": "r²SCAN", "starting_structure": "a calculated one from the Open Quantum Materials Database"}, "values": {"band_gap_eV": 3.79, "gap_type": "indirect", "valence_top_at": "near k = (0.48, 1, −0.39)", "conduction_bottom_at": "Γ", "least_direct_gap_eV": 3.97, "least_direct_gap_at": "Γ", "band_gap_with_spin_orbit_eV": 3.79, "least_direct_gap_with_spin_orbit_eV": 3.97}, "ground_state": {"method": "r²SCAN", "program": "dft", "energy_above_hull_meV_per_atom": 29, "band_gap_eV": 2.69, "band_gap_with_spin_orbit_eV": 2.69, "magnetic_order": "none"}, "run_times": {"this_property": ["HSE06 single point with band energies, 2 runs (20 atoms, bands at 1 k-point): 9 s (15 k-points) and 48 s (48 k-points) on 16 vCPUs (Intel Xeon).", "HSE06+SOC single point with band energies (20 atoms, 15 k-points, bands at 1 k-point): 64 s on 16 vCPUs (Intel Xeon).", "Together these used 32 vCPU-minutes."]}}